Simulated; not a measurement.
{"formula": "Ba2MnS4", "space_group": "I4/mmm", "property": "orbital make-up of the electronic states", "method": {"name": "r²SCAN+rVV10, with Löwdin's projections of the states", "program": "our DFT code", "known_error": "In our tests on 61 crystals, our DFT code and VASP agreed within 0.05 eV on a centre and 1 point on a share nine times in ten, but another choice of orbitals often changes a share by 10 to 60% of itself, and typically moves a centre by 0.1 eV, or by 0.3 for an early metal's d and 0.7 for a metal's p."}, "notes": ["Our DFT code projects the states on free atoms' orbitals, made orthogonal by Löwdin's method, and our own script averages over energy, so counts and shares are approximate.", "A shell's centre is the mean energy of the middle 80% of its filled states, over all its element's atoms, and its marks are the means around their 10% and 90% points. Its count includes its share of the bonds, so a formally empty shell has one too.", "Energies are from the Fermi level, and states are counted down to −12 eV, or −17 for Ba 5p and S 3p. A shell may have gaps between its marks, so its centre is a mean and needn't be a level. Weight in a distant band can pull a mark far out, and the centre too.", "Densities of states are of both spins, and are converged to about 5%, except beside narrow peaks and in dips. Those at the Fermi level are averaged over about 0.1 eV, so beside a steep edge they take in its tail.", "The rest of the states lies in shells that aren't named, such as most elements' outer s, or in no orbital, as between the atoms. Most metals' empty p shells aren't projected on, so their neighbours' counts and shares take in part of that weight.", "The empty d shell of Ba is projected on for the shares, and not for the counts.", "The d shell of Ba is wide enough to take in part of the neighbours' states, so its weight at the Fermi level can be too high.", "These states are calculated without spin–orbit coupling, which would split Ba 5p.", "The remaining notes are on the crystal's structure and ground state.", "Without a U, r²SCAN+rVV10 can turn an insulating sulfide or selenide with moments into a metal, as r²SCAN did GaV₄S₈ in our tests, though most such metals had no gap in HSE06 either.", "r²SCAN+rVV10 can give a metal moments that are too large, or that the real one lacks, and can choose the wrong order."], "values": {"filled_shells": {"Ba 5p": {"electrons_per_atom": 6.0, "centre_eV": -11.82, "lower_mark_eV": -12.8, "upper_mark_eV": -10.9}, "Mn 3d": {"electrons_per_atom": 5.3, "centre_eV": -3.17, "lower_mark_eV": -4.4, "upper_mark_eV": -1.2}, "S 3p": {"electrons_per_atom": 5.0, "centre_eV": -1.9, "lower_mark_eV": -4.3, "upper_mark_eV": -0.3}}, "states_at_the_fermi_level_per_eV_per_atom": 0.63, "mean_states_per_eV_per_atom_in_ranges_from_the_fermi_level": {"−1.5 to 0 eV": 1.05, "−0.3 to 0 eV": 1.02, "0 to 0.3 eV": 0.26, "0 to 1.5 eV": 0.14}, "shares_at_the_fermi_level_percent": {"S 3p": 90, "Ba 5d": 4, "Mn 3d": 3, "the rest": 3}, "states_at_the_fermi_level_per_eV_per_atom_of_its_element": {"Ba 5d": 0.097, "Mn 3d": 0.13, "S 3p": 0.99}}, "structure": {"cell": {"a": 4.719, "c": 15.455}, "sites": [["Ba", "4e", 0, 0, 0.3587], ["Mn", "2a", 0, 0, 0], ["S", "4c", 0, 0.5, 0], ["S", "4e", 0, 0, 0.1568]], "relaxed_in": "r²SCAN+rVV10", "starting_structure": "a calculated one from the Alexandria database"}, "ground_state": {"method": "r²SCAN+rVV10", "program": "our DFT code", "energy_above_hull_meV_per_atom": 57, "magnetic_order": "ferromagnetic"}, "notes_on_the_results": {"notes": ["Within 1.5 eV of the Fermi level the density of states, per eV and atom and averaged over about 0.1 eV, is highest (1.46) at −1.15 eV. It stays above half of that from −1.83 to −0.83 eV, which reaches beyond those 1.5 eV. Within 1.5 eV of the Fermi level it is lowest (0.082) at +0.50 eV."]}, "run_times": {"this_property": ["Our DFT code, r²SCAN+rVV10 single point with density of states, 2 runs (7 atoms, 8×8×8 k-mesh, 15×15×15 k-mesh for the density of states, spin-polarised): 38 to 39 s each on 16 vCPUs (AMD EPYC).", "Of these, the runs added for the analysis of the shells (methods run: r²SCAN+rVV10) used 10 vCPU-minutes.", "Of these, the runs added for the analysis of the Fermi level (methods run: r²SCAN+rVV10) used 10 vCPU-minutes.", "A calculation may also rest on runs that weren't added for it."]}}